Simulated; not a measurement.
{"subject": "Segregation of O as an interstitial to the coincidence interface of Si-terminated CoSi2(111) with Si-terminated 3C-SiC(111)", "series": ["Guests as interstitials at the coincidence interface of Si-terminated CoSi2(111) with Si-terminated 3C-SiC(111), in which the guest changes", "O as an interstitial at the interfaces of CoSi2 (fluorite), in which the other material or the faces that meet changes"], "method": "Plane-wave PAW r²SCAN, at a cutoff of 540 eV, with no spin–orbit coupling, zero-point energy or entropy. The periodic cell has 212 sites and one guest for every 1.10 nm² of the interface, 11.3 Å from its images. Its size is fixed, and its second interface, whose atoms are held, is 12.5 Å away across the CoSi2. The learned potential PET-MAD proposed forms at the interface from 66 starts. r²SCAN relaxed 7 of those forms, mostly the likeliest to be lowest. The perfect crystal, in a cell of 96 sites, was searched likewise. One of the forms at the interface came instead from our search for this guest's hops. Throughout, the perfect crystal included, the guest is an added atom. It may prefer another sort of site, which isn't compared here. A guest beside a vacancy wasn't tried, and a large one may lie lower there. Nor was it tried on the sites of the SiC or inside that, where it may lie lower. Relaxations ran to 0.015 eV/Å, looser than the program's default, on 4 k-points with a Gaussian smearing of 0.25 eV. Each energy is a single point on 25 k-points, at a smearing of 0.15 eV, with a search for lower electronic states, extrapolated to no smearing. In those the program solves a few k-points and interpolates to the rest, which isn't its default, and the search's trials take a coarser mesh. The other cells' meshes are about as dense. The other methods are such single points on r²SCAN's lowest structures, scaled to their own volume of CoSi2: PBEsol (510 eV, lengths × 0.9993) and RPBE (510 eV, lengths × 1.0144). Neighbours are an element's atoms up to 1.25 times as far as its nearest. A segregation energy is a form's energy less that of the guest's lowest form in the perfect crystal, so a negative one means that the interface binds it. Whether the guest would dissolve or precipitate isn't tested.", "known_errors": "In our tests on 6 cases at interfaces, twice the area moved the lowest segregation energy by 0.04 eV on average (8% of the mean size, and at most 0.11 eV), and the change in the work of separation by 0.07 eV on average (8% of the mean size, and at most 0.18 eV). Harder searches on other potentials found a form over 0.05 eV lower, in the bulk or at the interface, in none of 20 random cases, and on the faces in 4 of 20. None of those tests had a compound wire or SiO2. An added guest in a conducting compound has many forms. ", "lab_check": "Too few measurements could be compared to pass or fail our segregation energies at interfaces. Against the only one, a loosely measured enthalpy at Al's interface with Al₂O₃, r²SCAN bound the guest too weakly, by 57% of the measured size.", "clean_interface": {"method": "r²SCAN", "surface_cells_of_wire_and_partner": [9, 13], "angle_between_their_shortest_lattice_vectors_deg": 13.9, "wire_strain_percent": 0, "partner_principal_strains_percent": [1.5, 1.5], "wire_thickness_A": 12.5, "partner_thickness_A": 10.2, "wire_atoms_in_a_full_layer": 27, "wire_atoms_added_at_the_interface": 0, "wires_outer_layers": [{"atoms": 27, "spacing_from_the_partners_first_layer_A": 2.81}], "pairs_across_the_interface": {"Co-C": {"shortest_A": 3.48}, "Co-Si": {"shortest_A": 2.53, "within_2.84_A": {"pairs_per_nm2": 5.4, "mean_A": 2.58}}, "Si-C": {"shortest_A": 2.94}, "Si-Si": {"shortest_A": 2.36, "within_2.66_A": {"pairs_per_nm2": 8.2, "mean_A": 2.46}}}, "a_layer_of_the_wire": "It has 3 planes, over which its values are means. The outermost plane is 2.18 Å from the partner's first layer.", "work_of_separation_J_m2": 2.98, "work_of_parting_one_layer_within_the_wire_J_m2": 3.09, "found_by": "learned potentials' searches over translations and the number of the wire's formula units, with the lowest forms relaxed in r²SCAN. The orientation and termination were chosen, and the interface was kept sharp."}, "in_the_perfect_crystal": [{"form": "interstitial", "r²SCAN": {"nearest_site_of_the_clean_cell_A": 1.33, "guest_to_neighbours_A": {"Si": [1.65, 1.65], "Co": [1.98, 1.98]}, "guest_Voronoi_volume_A3": 10.4, "largest_move_of_the_host_A": 0.32, "guest_Bader_charge_e": -1.7, "guest_Hirshfeld_moment_muB": 0.0}, "PBEsol": {"guest_Hirshfeld_moment_muB": 0.0}, "RPBE": {"guest_Hirshfeld_moment_muB": 0.0}}], "at_the_interface": [{"form": "interstitial, 0.3 Å from the plane", "such_places_per_nm2": 2.72, "r²SCAN": {"nearest_site_of_the_clean_cell_A": 1.06, "guest_to_neighbours_A": {"Si": [1.66, 1.7], "Co": [1.98]}, "guest_Voronoi_volume_A3": 11.6, "largest_move_of_the_host_A": 0.89, "guest_Bader_charge_e": -1.66, "guest_Hirshfeld_moment_muB": 0.0, "segregation_energy_eV": -2.08}, "PBEsol": {"guest_Hirshfeld_moment_muB": 0.0}, "RPBE": {"guest_Hirshfeld_moment_muB": 0.0}}, {"form": "interstitial, 0.3 Å from the plane", "such_places_per_nm2": 2.72, "r²SCAN": {"nearest_site_of_the_clean_cell_A": 1.23, "guest_to_neighbours_A": {"Si": [1.62, 1.64], "Co": [2.07]}, "guest_Voronoi_volume_A3": 12.4, "largest_move_of_the_host_A": 0.42, "guest_Bader_charge_e": -1.67, "guest_Hirshfeld_moment_muB": 0.0, "segregation_energy_eV": -1.88}}, {"form": "interstitial, 0.1 Å from the plane", "such_places_per_nm2": 2.72, "r²SCAN": {"nearest_site_of_the_clean_cell_A": 1.75, "guest_to_neighbours_A": {"Si": [1.68, 1.69], "Co": [1.93]}, "guest_Voronoi_volume_A3": 10.3, "largest_move_of_the_host_A": 0.45, "guest_Bader_charge_e": -1.64, "guest_Hirshfeld_moment_muB": 0.0, "segregation_energy_eV": -1.65}}, {"form": "interstitial, 0.2 Å from the plane", "such_places_per_nm2": 2.72, "r²SCAN": {"nearest_site_of_the_clean_cell_A": 1.23, "guest_to_neighbours_A": {"Si": [1.62, 1.66], "Co": [1.94]}, "guest_Voronoi_volume_A3": 11.7, "largest_move_of_the_host_A": 0.52, "guest_Bader_charge_e": -1.66, "guest_Hirshfeld_moment_muB": 0.0, "segregation_energy_eV": -1.55}}, {"form": "interstitial, 0.2 Å from the plane", "such_places_per_nm2": 2.72, "r²SCAN": {"nearest_site_of_the_clean_cell_A": 1.7, "guest_to_neighbours_A": {"Si": [1.65, 1.7], "Co": [2.02]}, "guest_Voronoi_volume_A3": 10.9, "largest_move_of_the_host_A": 0.64, "guest_Bader_charge_e": -1.66, "guest_Hirshfeld_moment_muB": 0.0, "segregation_energy_eV": -1.35}}], "lowest_form": {"segregation_energy_eV": {"r²SCAN": -2.08, "PBEsol": -1.84, "RPBE": -1.96}, "agreement": "The methods agree on the sign. In r²SCAN, PBEsol and RPBE the interface binds the guest. They span 0.24 eV, or 12% of the largest."}, "cohesion": {"method": "The cell is parted between its two materials by 13 Å of vacuum, with a dipole correction, and relaxed. The change in the work of separation is the guest's energy on the faces less that in its lowest form at the interface (Rice and Wang's measure), so a positive one strengthens it and a negative one embrittles it. This is ideal brittle parting, with no plasticity, and it matters only as far as the guest gathers there. r²SCAN relaxed 5 of the potential's forms on the faces. The two materials stay joined at the cell's second interface.", "lab_check": "This sort missed its lab check, of the sign of a guest's effect on adhesion. With the guest in the lowest form that counted on either face, r²SCAN (in some cases r²SCAN+rVV10) had the right sign in 12 of 13 cases where it lowers a measured adhesion, and in 6 of 11 where it raises one (3 of 11 before we found values on oxides' faces unsound, and stopped counting them). With the guest kept on the wire's face those were 9 of 13 and 9 of 11. Most of the measurements are loose, and a bare face can be far more reactive than a real one.", "doubts": ["Some of these results are doubtful; see the notes after them."], "with_the_guest_on_the_face_of_the_wire": {"form": "added, 1.1 Å beyond the outermost plane of the face of CoSi2", "r²SCAN": {"guest_to_neighbours_A": {"Si": [1.61], "Co": [1.92]}, "largest_move_of_the_host_A": 0.17, "guest_Bader_charge_e": -1.38, "guest_Hirshfeld_moment_muB": 0.0, "change_in_work_function_eV": 0.16, "segregation_energy_eV": -1.58}, "PBEsol": {"guest_Hirshfeld_moment_muB": 0.0}, "RPBE": {"guest_Hirshfeld_moment_muB": 0.0}, "change_in_work_of_separation_eV_per_guest": {"r²SCAN": 0.5, "PBEsol": 0.2, "RPBE": 0.26}, "at_this_coverage": {"r²SCAN": {"J_m2": 0.07, "percent_of_the_clean_work": 2.4}}, "agreement": "The methods agree on the sign. In r²SCAN, PBEsol and RPBE it raises the work of this parting, which isn't the easiest. They span 0.30 eV, or 60% of the largest."}, "with_the_guest_on_the_face_of_the_other_material": {"form": "added, 1.2 Å beyond the outermost plane of the face of SiC", "r²SCAN": {"guest_to_neighbours_A": {"Si": [1.76, 1.77], "C": [2.4, 2.81, 2.81]}, "largest_move_of_the_host_A": 0.28, "guest_Bader_charge_e": -1.6, "guest_Hirshfeld_moment_muB": 0.05, "change_in_work_function_eV": -0.01, "segregation_energy_eV": -2.78}, "PBEsol": {"guest_Hirshfeld_moment_muB": 0.05}, "RPBE": {"guest_Hirshfeld_moment_muB": 0.05}, "change_in_work_of_separation_eV_per_guest": {"r²SCAN": -0.7, "PBEsol": -1.24, "RPBE": -0.96}, "at_this_coverage": {"r²SCAN": {"J_m2": -0.1, "percent_of_the_clean_work": -3.4}}, "agreement": "The methods agree on the sign. In r²SCAN, PBEsol and RPBE it lowers the work of separation of the interface. They span 0.54 eV, or 44% of the largest."}, "notes_on_the_results": {"doubts": ["In r²SCAN, PBEsol and RPBE, on the faces, the cell without the guest is magnetic, and the guest can change its moments."]}}, "structure": {"about": "The lowest form at the interface, relaxed in r²SCAN, in Å, from the guest outwards. The interface is normal to z.", "cell": [[11.276, 0.0, 0.0], [-5.638, 9.765, 0.0], [0.0, 0.0, 22.622]], "atoms": "O 0.00 0.00 0.00; Si 0.32 -0.32 1.60; Si -1.50 -0.58 -0.55; Co 0.87 0.82 -1.58; C -1.42 0.15 2.16; Si 0.84 -1.38 -2.25; C 1.65 0.87 2.07; Si 2.82 -0.13 -0.90; C 0.80 -2.10 2.00; Si -1.93 1.85 1.44; Co -1.10 -2.49 -1.54; Si 1.18 2.62 1.43; Si -0.95 2.08 -2.26; Si -2.62 -1.15 1.48; Co -2.78 0.94 -1.47; Si 0.92 3.04 -0.87; Si 3.35 0.31 1.41; Si 0.75 -3.49 -0.80; Si -0.48 -3.37 1.39; C -0.58 3.07 2.01; Co 2.66 -2.38 -1.22; Si 2.54 -2.63 1.21; Si -2.97 -1.27 -2.30; Si 0.92 0.93 -3.81; Si 2.70 1.99 -2.28; Si -2.71 3.04 -0.79; C -2.21 -2.91 2.05; Si -1.43 0.12 4.00; Si 1.63 0.85 3.95; Si 0.78 -2.16 3.89; C 3.87 -1.44 1.94; Si -1.00 -2.34 -3.79; Co -0.95 4.30 -1.26; Si -3.05 -3.46 -0.85; C -0.11 1.36 4.56; Co 0.91 -1.26 -4.51; C -3.66 2.33 2.00; Si -2.84 0.94 -3.76; Si -4.76 0.05 -0.82; C -4.39 -0.72 2.03; C -0.96 -1.65 4.52; Co 4.63 0.97 -1.62; Si -0.57 3.09 3.90; C 2.51 3.84 2.02; Si -0.99 4.78 1.24; C 2.07 -0.92 4.51; Co -0.95 2.04 -4.54; Si 2.77 -2.33 -3.68; Si -4.89 1.00 1.41; Si -0.91 -4.63 -2.25; Si 4.57 -1.22 -2.25; Co 2.75 4.18 -1.61; C 4.66 1.55 2.01; Si -2.25 -2.92 3.93; Si -0.97 -0.16 -5.32; Co -2.87 -1.23 -4.53; C -3.19 0.59 4.53; Si -4.69 2.03 -2.24; Si 3.81 -1.45 3.85; C 2.91 -4.43 1.88; Si -0.96 4.20 -3.68; Co 2.79 2.03 -4.56; Si 4.60 -3.33 -0.84; Si 2.79 -4.50 -2.21; C 2.93 2.09 4.53; Si -3.62 2.34 3.89; Si -4.09 4.09 1.24; Si -4.45 -0.70 3.91; Si 2.79 -0.14 -5.31; Si 2.50 3.84 3.91; C 1.20 -3.92 4.48; Si 5.64 -1.98 1.27; Si 4.67 0.95 -3.84; C -2.31 3.59 4.48; Si 0.92 3.13 -5.31; Si 4.66 1.56 3.91; Co -4.60 4.12 -1.25; C 0.75 4.33 4.51; Si 2.78 4.19 -3.83; Si 0.92 -3.41 -5.27; Co -0.95 -4.51 -4.53; C -4.01 -2.46 4.49; Si 2.91 -4.43 3.80; Si -0.14 1.36 6.43; Co 4.66 -1.23 -4.53; Si -0.97 -1.66 6.39; Si -2.83 3.11 -5.29; C -1.83 -4.68 4.53; Si 2.03 -0.93 6.41; C 5.09 -0.20 4.51; Co -4.71 2.04 -4.51; Co 6.39 -2.17 -1.26; C 4.22 -3.20 4.46; Si -2.86 -3.40 -5.32; Co 2.81 -4.49 -4.48; Si 0.97 -1.19 -6.77; C 0.29 -0.38 7.04; Si -4.71 -0.12 -5.32; Si -0.92 1.96 -6.82; Si -3.20 0.58 6.40; Si -4.70 4.18 -3.69; C 5.99 -3.73 1.95; Si 2.91 2.08 6.41; Si -6.64 3.11 -0.89; Si -2.81 -1.21 -6.83; C -1.91 1.83 7.01; C -2.73 -1.18 6.93; C -5.34 2.83 4.52; C 1.18 2.60 7.02; Si 1.19 -3.93 6.38; C -5.76 4.61 2.00; Si 2.81 2.03 -6.82; Si -2.32 3.59 6.38; Co -0.87 -0.23 -7.66; C 3.33 0.32 7.01; Si 0.75 4.34 6.41; C -0.53 -3.40 7.00; Si 6.51 -2.30 -3.71; Si 4.68 -3.39 -5.29; Si -7.03 3.32 1.42; C 2.49 -2.69 7.01; Si -4.02 -2.46 6.38; Si 5.96 -3.70 3.85; Si -1.83 -4.68 6.41; Si 6.49 -4.42 -2.21; Co 2.86 -0.10 -7.64; Si 5.07 -0.22 6.40; Si -1.03 -4.45 -6.81; Si 4.21 -3.20 6.37; Co 0.96 3.10 -7.64; Si -5.75 4.59 3.89; Co 0.93 -3.35 -7.57; Si 4.77 -1.16 -6.82; Si -4.75 2.06 -6.76; Si 0.96 0.94 -8.45; C -1.00 4.82 7.01; Si 2.82 -4.48 -6.74; C -4.94 1.03 7.04; Co -2.86 3.09 -7.61; Si -5.33 2.81 6.42; Si -1.01 -2.41 -8.43; Si 2.86 -2.30 -8.05; Co -2.92 -3.37 -7.66; Si -2.64 0.94 -8.43; Si 7.77 -4.16 1.40; Co -4.61 -0.02 -7.66; Si 0.25 -0.34 8.95; Si -6.60 3.10 -5.31; C -4.04 4.09 7.01; Co 6.54 -4.46 -4.48; Si -0.96 4.16 -8.06; C 5.52 -1.98 7.00; Si -2.75 -1.19 8.78; Si -1.98 1.79 8.90; Si 1.15 2.59 8.89; Si 3.31 0.30 8.89; Si -0.55 -3.34 8.90; Co 4.75 -3.40 -7.61; Si 2.49 -2.67 8.91; C -1.57 0.08 9.51; C 0.78 -2.07 9.47; Si 4.75 0.97 -8.45; C 1.60 0.89 9.58; Si 2.83 4.24 -8.45; C -0.62 3.01 9.44; Si -0.75 -0.41 -9.91; Si -1.01 4.78 8.91; C -2.24 -2.84 9.51; Si -4.76 4.24 -8.07; Si -4.98 0.98 8.95; C 3.83 -1.44 9.44; Si 2.87 0.00 -9.89; Si 1.11 3.12 -9.89; C -3.74 2.31 9.47; Si 6.59 -4.50 -6.75; C -7.06 3.32 7.02; Si 0.81 -3.53 -9.87; C -4.43 -0.80 9.51; Co -6.64 3.12 -7.62; C 2.51 3.78 9.58; Si -4.08 4.09 8.91; Si -2.49 3.06 -9.87; Si 5.57 -2.01 8.90; C 4.56 1.54 9.58; Co 2.65 -2.30 -10.20; Si -4.42 0.16 -9.91; Si -3.08 -3.31 -9.91; Si 6.56 -2.15 -8.42; C 2.89 -4.44 9.55; Co 0.97 0.89 -10.87; Co -2.19 0.94 -10.83; Co -0.77 4.47 -10.20; Co -1.18 -2.73 -10.83; C 7.72 -4.19 7.04; Si 4.72 -3.09 -9.87; Si 0.86 -1.59 11.30; Si -0.67 2.56 11.25; Si -2.75 -1.19 11.23; Si 2.89 2.07 11.13; Si -7.06 3.32 8.89; C 6.00 -3.80 9.47; Co -4.48 4.04 -10.20; Co 4.87 1.00 -10.87; C -5.81 4.64 9.44; Co 2.83 4.32 -10.87; Si 4.25 -1.26 11.25; Si -4.20 2.14 11.30; Si -0.54 -4.86 11.25; Si -6.58 3.09 -9.89; Si 2.89 -4.44 -11.14; Si 7.77 -4.21 8.95; Co 6.41 -1.77 -10.83; Si 6.37 -4.11 11.30"}, "run_times": ["relaxations with the learned potential PET-MAD, which propose the guest's sites, 4 runs (96 to 212 atoms): 169 to 644 s each on 16 vCPUs (AMD EPYC, Intel Xeon).", "r²SCAN relaxation, 14 runs (96 to 213 atoms): 111 to 1,170 s each on 8 vCPUs (AMD EPYC, AMD EPYC 9755, Intel Xeon).", "r²SCAN single point, with a search for lower electronic states, in the DFT code, 2 runs (96 to 97 atoms): 536 to 578 s each on 8 vCPUs (AMD EPYC).", "PBEsol stresses of the perfect crystal, for its lattice, in the DFT code (3 atoms): 6 s on 16 vCPUs (AMD EPYC).", "PBEsol single point, with a search for lower electronic states, in the DFT code, 2 runs (96 to 97 atoms): 272 to 289 s each on 8 vCPUs (AMD EPYC).", "RPBE stresses of the perfect crystal, for its lattice, in the DFT code (3 atoms): 6 s on 16 vCPUs (AMD EPYC).", "RPBE single point, with a search for lower electronic states, in the DFT code, 2 runs (96 to 97 atoms): 237 to 294 s each on 8 vCPUs (AMD EPYC).", "r²SCAN single point, with a search for lower electronic states, in the DFT code, 2 runs (212 to 213 atoms): 947 to 1,051 s each on 16 vCPUs (AMD EPYC).", "r²SCAN single point, with a search for lower electronic states, in the DFT code, 8 runs (213 atoms): 38 to 91 s each on one H100.", "PBEsol single point, with a search for lower electronic states, in the DFT code, 3 runs (213 atoms): 30 to 65 s each on one H100.", "PBEsol single point, with a search for lower electronic states, in the DFT code, 3 runs (212 to 213 atoms): 31 to 79 s each on one H200.", "RPBE single point, with a search for lower electronic states, in the DFT code, 3 runs (213 atoms): 25 to 92 s each on one H100.", "RPBE single point, with a search for lower electronic states, in the DFT code, 3 runs (212 to 213 atoms): 27 to 63 s each on one H200.", "r²SCAN relaxation, 3 runs (212 to 213 atoms): 782 to 1,862 s each on 16 vCPUs (AMD EPYC, Intel Xeon).", "r²SCAN relaxation, 4 runs (213 atoms): 23 to 52 s each on one H100.", "r²SCAN relaxation, 4 runs (212 to 213 atoms): 19 to 27 s each on one H200.", "r²SCAN single point, with a search for lower electronic states, in the DFT code, 4 runs (212 to 213 atoms): 36 to 118 s each on one H200."]}